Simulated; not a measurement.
{"formula": "RaPuBr6", "space_group": "R-3", "property": "band gap", "method": {"name": "HSE06, without phonons or spin–orbit coupling", "program": "dft", "known_error": "We have no test on such magnets, and in our tests on four magnetic dioxides of actinides HSE06 missed the measured gap by 0.3 eV on average."}, "notes": ["Spin–orbit coupling, which is left out, splits a partly filled f shell, and may change this gap markedly.", "Coordinates of k are in the reciprocal axes of the conventional cell.", "The remaining notes are on the crystal's structure and ground state.", "Nearly all the compounds of Ra from which the hull is built are copies of like elements' compounds, so a missing competing phase is likelier than usual.", "A partly filled 5f shell has several states in r²SCAN, and a calculation can end in one that is up to 0.1 eV per atom above the lowest, with another gap and another ranking of the magnetic orders.", "r²SCAN puts the filled 5f levels of plutonium too high and the empty ones too low, so the real gap may be much wider than r²SCAN's, as it was by 1.5 to 2 eV in our tests of three dioxides.", "r²SCAN+rVV10 can choose the wrong magnetic order, or give one to a crystal that really has none."], "caution": "The crystal's structure or ground state is in some doubt; see the notes after the results.", "structure": {"cell": {"a": 7.153, "c": 20.48}, "sites": [["Ra", "3a", 0, 0, 0], ["Pu", "3b", 0, 0, 0.5], ["Br", "18f", -0.0042, 0.3888, 0.0878]], "relaxed_in": "r²SCAN+rVV10", "starting_structure": "a guess, made by putting other elements into another crystal's structure, with its cell estimated from like compounds, by learned potentials and a fit to DFT's volumes"}, "values": {"band_gap_eV": 2.1, "gap_type": "direct", "valence_top_at": "zone-boundary point k = (0, 0, 1.5)", "conduction_bottom_at": "zone-boundary point k = (0, 0, 1.5)", "least_direct_gap_eV": 2.1, "band_gap_with_spin_orbit_eV": null}, "ground_state": {"method": "r²SCAN+rVV10", "program": "dft", "energy_above_hull_meV_per_atom": 52, "band_gap_eV": 0.97, "band_gap_with_spin_orbit_eV": 1.03, "magnetic_order": "ferromagnetic", "kind_of_order_is_decided_in_this_method": false}, "notes_on_the_results": {"notes": ["Both edges belong to the majority spin.", "HSE06 with spin–orbit coupling isn't set up here for magnets. The change that the coupling makes in r²SCAN+rVV10 would leave a gap of 2.17 eV, but what it does to this partly filled shell there needn't hold in HSE06.", "The remaining notes are on the crystal's structure and ground state.", "The ground state's moments on plutonium are the spins alone, without the orbital moments that spin–orbit coupling brings. The real moments on plutonium, and their order, may be quite different, or they may vanish.", "The magnetic order is undecided, since the lowest states are too close to rank with confidence. The spins lie 7.2 Å or more apart and hardly couple, so they would be paramagnetic at all but the lowest temperatures.", "The gap depends on the order: in r²SCAN+rVV10 and on the same k-points, another state, with opposed spins and no net moment, has a gap that is 0.06 eV wider."]}, "run_times": {"this_property": ["HSE06 single point with band energies, 2 runs (8 atoms, 25 k-points, bands at 3 k-points, spin-polarised): 5.2 to 6.2 min each on 16 vCPUs.", "PBEsol+U single point, 2 runs (8 atoms, 2×2×2 k-mesh, spin-polarised): 18 to 24 s each on 4 vCPUs (Intel Xeon).", "PBEsol+U search for the lowest filling of the orbitals (8 atoms, 2×2×2 k-mesh, spin-polarised, light settings): 2.9 min on 4 vCPUs (Intel Xeon).", "Together these used 3.3 vCPU-hours."]}}